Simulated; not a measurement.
{"formula": "K3Lu(BO3)2", "space_group": "Pnnm", "property": "orbital make-up of the electronic states", "method": {"name": "r²SCAN, with Löwdin's projections of the states", "program": "our DFT code", "known_error": "In our tests on 61 crystals, our DFT code and VASP agreed within 0.05 eV on a centre and 1 point on a share nine times in ten, but another choice of orbitals often changes a share by 10 to 60% of itself, and typically moves a centre by 0.1 eV, or by 0.3 for an early metal's d and 0.7 for a metal's p."}, "notes": ["Our DFT code projects the states on free atoms' orbitals, made orthogonal by Löwdin's method, and our own script averages over energy, so counts and shares are approximate.", "A shell's centre is the mean energy of the middle 80% of its filled states, over all its element's atoms, and its marks are the means around their 10% and 90% points. Its count includes its share of the bonds, so a formally empty shell has one too.", "What a shell has below the lowest energy that is counted, as in the 2s bands of N, O and F, is left out, so its count can be short.", "Energies are from the valence-band top, and states are counted down to −12 eV, or −17 for K 3p. A shell may have gaps between its marks, so its centre is a mean and needn't be a level. Weight in a distant band can pull a mark far out, and the centre too.", "The shares of the highest filled and the lowest empty state are means over any states that are degenerate with them. Those within 0.3 eV can differ, since a flatter band nearby can outweigh that state.", "The d shell of Lu is wide enough to take in part of the neighbours' states, so its weight in the filled states can be too high.", "r²SCAN puts Lu's filled 4f levels too high, so their centre is too shallow.", "These states are calculated without spin–orbit coupling, which would split Lu 4f.", "The remaining notes are on the crystal's structure and ground state.", "The gap in r²SCAN is typically 20 to 30% too narrow, by our tests."], "caution": "Some of these results are doubtful; see the notes after them.", "structure": {"cell": {"a": 6.749, "b": 9.26, "c": 5.483}, "sites": [["K", "2a", 0, 0, 0], ["K", "4g", 0.2273, 0.3326, 0], ["Lu", "2d", 0, 0.5, 0.5], ["B", "4g", 0.2347, 0.6666, 0], ["O", "4g", 0.3095, 0.8057, 0], ["O", "8h", 0.1962, 0.597, 0.2183]], "relaxed_in": "r²SCAN", "starting_structure": "a calculated one from the Alexandria database"}, "values": {"filled_shells": {"K 3p": {"electrons_per_atom": 5.9, "centre_eV": -12.34, "lower_mark_eV": -12.8, "upper_mark_eV": -12.1}, "Lu 5d": {"electrons_per_atom": 1.3, "centre_eV": -3.28, "lower_mark_eV": -5.9, "upper_mark_eV": -1.3}, "Lu 4f": {"electrons_per_atom": 14.0, "centre_eV": -2.11, "lower_mark_eV": -2.3, "upper_mark_eV": -1.6}, "B 2p": {"electrons_per_atom": 1.1, "centre_eV": -4.26, "lower_mark_eV": -5.0, "upper_mark_eV": -3.4}, "O 2p": {"electrons_per_atom": 5.0, "centre_eV": -2.59, "lower_mark_eV": -5.5, "upper_mark_eV": -0.7}}, "shares_within_0.3_eV_of_the_valence_band_top_percent": {"O 2p": 96, "Lu 4f": 2, "Lu 5d": 1, "the rest": 1}, "shares_within_0.3_eV_of_the_conduction_band_bottom_percent": {"O 2p": 2, "Lu 5d": 2, "B 2p": 1, "the rest": 95}, "shares_of_the_highest_filled_state_percent": {"O 2p": 99, "the rest": 1}, "shares_of_the_lowest_empty_state_percent": {"Lu 5d": 2, "B 2p": 1, "O 2p": 1, "the rest": 97}}, "ground_state": {"method": "r²SCAN", "program": "our DFT code", "energy_above_hull_meV_per_atom": 0, "magnetic_order": "none"}, "notes_on_the_results": {"notes": ["The highest energy at which K 3p holds most of the states is −11.99 eV, and the next band begins 5.20 eV above that.", "The rest of the states lies in shells that aren't named, such as most elements' outer s, or in no orbital, as between the atoms. At the conduction-band bottom it is so large that the named shells are a poor description. Most metals' empty p shells aren't projected on, so their neighbours' counts and shares take in part of that weight."]}, "run_times": {"this_property": ["Our DFT code, r²SCAN single point with density of states (24 atoms, 60 k-points, 540-point k-mesh for the density of states): 19 s on 16 vCPUs (AMD EPYC)."]}}